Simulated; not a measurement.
{"material": "amorphous La₀.₆Zr₀.₄O₁.₇ on GaN", "family": "amorphous insulators on GaN and silicon carbide", "design": {"channel": "GaN", "host": "La", "guest": "Zr", "share": 0.4, "nitrogen": 0}, "what": "one periodic stack of amorphous La₀.₆Zr₀.₄O₁.₇ and GaN(0001), with two interfaces", "formula": "Ga120La22Zr15H18N120O72", "method": "Quenched from the melt with the learned potential PET-MAD, and partly relaxed in r²SCAN with the channel's inner planes held. The barriers use this stack's line-up, HSE06 edges for the channel, and dielectric-dependent PBE0 edges for the vibrating glass. The channel is two mirrored halves, whose backs are capped with hydrogen and face each other across a gap.", "check_against_measurements": {"summary": "Barriers for holes were compared with 18 photoemission values from three groups, mostly of simple oxides on GaN. A change of insulator within one group's values was 0.63 eV off, against 1.03 eV for predicting no change, but among the metal oxides alone it was hardly better than predicting no change. Barriers for electrons failed the same check (1.6 eV off, no better than no change), and oxynitrides, the interface's own dipole and the other properties are unchecked.", "properties": {"barrier for holes": {"bar": "missed, with an error in a change of 0.63 eV, where 0.5 was allowed and predicting no change gives 1.03", "least_change_taken_as_resolved": "0.65 eV"}}, "failed": {"barrier for electrons": "an error in a change of 1.63 eV, against a bar of 0.50 and 1.60 for predicting no change"}}, "known_limit": "Against 12 measured cases on GaN and SiC, ten of this method's conduction edges were within about 0.8 eV, as often high as low. MgO's was about 3 eV too low, and that of an oxide of Al and Ti 1.5 eV too high. So a change in the barrier for electrons between insulators was no better than predicting none.", "caveats": ["By our own rule, a cell is partly crystallised if its cations' strongest Bragg peak is over half a perfect crystal's. Glassy ones have 0.15 to 0.4 of it, and some lie between.", "The hybrid's gaps of these glasses can miss those of real films by about 2 eV either way. Silica's is 9.9 eV against a measured 8.9 (Afanas'ev and Stesmans, 2000), and MgO's barriers on GaN are 2.3 eV for holes and 0.1 for electrons, against a measured 1.2 and 2.8 (Supardan and colleagues, 2019)."], "against_photoemission": "This very pair wasn't compared. In the check's La₂O₃ on GaN, the barrier for holes is 0.97 eV below one group's measured value. This design may miss by another amount.", "quench_ps": 13.8, "partly_crystallised": false, "strongest_bragg_peak_of_the_cations": 0.25, "barriers_ev": {"electrons": 2.045, "holes": 0.35}, "r2scan_gap_at_one_k_point_ev": 2.322, "largest_force_left_ev_angstrom": 0.028, "structure_from_learned_potential": {"lattice_angstrom": [[9.567, 5.524, 0.0], [-9.567, 5.524, 0.0], [0.0, 0.0, 46.897]], "sites_fractional": [["Ga", 0.998, 0.4997, 0.6008], ["Ga", 0.1686, 0.8329, 0.5905], ["Ga", 0.0162, 0.0084, 0.5974], ["Ga", 0.1687, 0.3396, 0.6006], ["Ga", 0.3462, 0.6782, 0.5995], ["Ga", 0.3405, 0.1711, 0.5884], ["Ga", 0.4979, 0.5016, 0.6016], ["Ga", 0.6732, 0.8576, 0.5986], ["Ga", 0.5021, 0.0104, 0.6007], ["Ga", 0.6747, 0.3421, 0.5995], ["Ga", 0.8351, 0.6796, 0.6], ["Ga", 0.8217, 0.1465, 0.5952], ["N", 0.1699, 0.6653, 0.5858], ["N", 0.3333, 0.0006, 0.5824], ["N", 0.1758, 0.1782, 0.5836], ["N", 0.3352, 0.5052, 0.5858], ["N", 0.5038, 0.8463, 0.5843], ["N", 0.5079, 0.3402, 0.5845], ["N", 0.6633, 0.6756, 0.5875], ["N", 0.8488, 0.9988, 0.5821], ["N", 0.6677, 0.173, 0.5845], ["N", 0.8387, 0.5126, 0.5857], ["N", 0.0037, 0.8364, 0.5838], ["N", 0.9944, 0.3271, 0.5866], ["Ga", 0.167, 0.6637, 0.5427], ["Ga", 0.3351, 0.9993, 0.5405], ["Ga", 0.1653, 0.1684, 0.5417], ["Ga", 0.334, 0.5004, 0.5439], ["Ga", 0.5005, 0.8347, 0.543], ["Ga", 0.5044, 0.3378, 0.5421], ["Ga", 0.6658, 0.668, 0.5443], ["Ga", 0.8345, 0.999, 0.5415], ["Ga", 0.6661, 0.1676, 0.543], ["Ga", 0.8348, 0.5022, 0.5438], ["Ga", 0.9981, 0.833, 0.5419], ["Ga", 0.9994, 0.3325, 0.5438], ["N", 0.0, 0.5, 0.5293], ["N", 0.1667, 0.8333, 0.5293], ["N", 0.0, 0.0, 0.5293], ["N", 0.1667, 0.3333, 0.5293], ["N", 0.3333, 0.6667, 0.5293], ["N", 0.3333, 0.1667, 0.5293], ["N", 0.5, 0.5, 0.5293], ["N", 0.6667, 0.8333, 0.5293], ["N", 0.5, 0.0, 0.5293], ["N", 0.6667, 0.3333, 0.5293], ["N", 0.8333, 0.6667, 0.5293], ["N", 0.8333, 0.1667, 0.5293], ["Ga", 0.0, 0.5, 0.4875], ["Ga", 0.1667, 0.8333, 0.4875], ["Ga", 0.0, 0.0, 0.4875], ["Ga", 0.1667, 0.3333, 0.4875], ["Ga", 0.3333, 0.6667, 0.4875], ["Ga", 0.3333, 0.1667, 0.4875], ["Ga", 0.5, 0.5, 0.4875], ["Ga", 0.6667, 0.8333, 0.4875], ["Ga", 0.5, 0.0, 0.4875], ["Ga", 0.6667, 0.3333, 0.4875], ["Ga", 0.8333, 0.6667, 0.4875], ["Ga", 0.8333, 0.1667, 0.4875], ["N", 0.1667, 0.6667, 0.4739], ["N", 0.3333, 1.0, 0.4739], ["N", 0.1667, 0.1667, 0.4739], ["N", 0.3333, 0.5, 0.4739], ["N", 0.5, 0.8333, 0.4739], ["N", 0.5, 0.3333, 0.4739], ["N", 0.6667, 0.6667, 0.4739], ["N", 0.8333, 1.0, 0.4739], ["N", 0.6667, 0.1667, 0.4739], ["N", 0.8333, 0.5, 0.4739], ["N", 0.0, 0.8333, 0.4739], ["N", 1.0, 0.3333, 0.4739], ["Ga", 0.1667, 0.6667, 0.4321], ["Ga", 0.3333, 1.0, 0.4321], ["Ga", 0.1667, 0.1667, 0.4321], ["Ga", 0.3333, 0.5, 0.4321], ["Ga", 0.5, 0.8333, 0.4321], ["Ga", 0.5, 0.3333, 0.4321], ["Ga", 0.6667, 0.6667, 0.4321], ["Ga", 0.8333, 1.0, 0.4321], ["Ga", 0.6667, 0.1667, 0.4321], ["Ga", 0.8333, 0.5, 0.4321], ["Ga", 0.0, 0.8333, 0.4321], ["Ga", 1.0, 0.3333, 0.4321], ["N", 0.0, 0.5, 0.4185], ["N", 0.1667, 0.8333, 0.4185], ["N", 0.0, 0.0, 0.4185], ["N", 0.1667, 0.3333, 0.4185], ["N", 0.3333, 0.6667, 0.4185], ["N", 0.3333, 0.1667, 0.4185], ["N", 0.5, 0.5, 0.4185], ["N", 0.6667, 0.8333, 0.4185], ["N", 0.5, 0.0, 0.4185], ["N", 0.6667, 0.3333, 0.4185], ["N", 0.8333, 0.6667, 0.4185], ["N", 0.8333, 0.1667, 0.4185], ["Ga", 0.0, 0.5, 0.3768], ["Ga", 0.1667, 0.8333, 0.3768], ["Ga", 0.0, 0.0, 0.3768], ["Ga", 0.1667, 0.3333, 0.3768], ["Ga", 0.3333, 0.6667, 0.3768], ["Ga", 0.3333, 0.1667, 0.3768], ["Ga", 0.5, 0.5, 0.3768], ["Ga", 0.6667, 0.8333, 0.3768], ["Ga", 0.5, 0.0, 0.3768], ["Ga", 0.6667, 0.3333, 0.3768], ["Ga", 0.8333, 0.6667, 0.3768], ["Ga", 0.8333, 0.1667, 0.3768], ["N", 0.1667, 0.6667, 0.3631], ["N", 0.3333, 1.0, 0.3631], ["N", 0.1667, 0.1667, 0.3631], ["N", 0.3333, 0.5, 0.3631], ["N", 0.5, 0.8333, 0.3631], ["N", 0.5, 0.3333, 0.3631], ["N", 0.6667, 0.6667, 0.3631], ["N", 0.8333, 1.0, 0.3631], ["N", 0.6667, 0.1667, 0.3631], ["N", 0.8333, 0.5, 0.3631], ["N", 0.0, 0.8333, 0.3631], ["N", 1.0, 0.3333, 0.3631], ["H", 0.3333, 1.0, 0.3414], ["H", 0.1667, 0.1667, 0.3414], ["H", 0.3333, 0.5, 0.3414], ["H", 0.5, 0.8333, 0.3414], ["H", 0.6667, 0.6667, 0.3414], ["H", 0.6667, 0.1667, 0.3414], ["H", 0.8333, 0.5, 0.3414], ["H", 0.0, 0.8333, 0.3414], ["H", 1.0, 0.3333, 0.3414], ["Ga", 0.9991, 0.4971, 0.0037], ["Ga", 0.1642, 0.8259, 0.9983], ["Ga", 0.9957, 0.9942, 0.9985], ["Ga", 0.1639, 0.3267, 0.9982], ["Ga", 0.3302, 0.6622, 0.0029], ["Ga", 0.3303, 0.1569, 0.0007], ["Ga", 0.4922, 0.4904, 0.9967], ["Ga", 0.6609, 0.8207, 0.9994], ["Ga", 0.4955, 0.9943, 0.0008], ["Ga", 0.6637, 0.3289, 0.9999], ["Ga", 0.8309, 0.6606, 0.9989], ["Ga", 0.829, 0.1612, 0.0088], ["N", 0.1647, 0.6636, 0.0153], ["N", 0.3296, 0.9921, 0.014], ["N", 0.1627, 0.1607, 0.0128], ["N", 0.3293, 0.4918, 0.0131], ["N", 0.5011, 0.8303, 0.0142], ["N", 0.4963, 0.3281, 0.0129], ["N", 0.6611, 0.6557, 0.0125], ["N", 0.8265, 0.9913, 0.0133], ["N", 0.6621, 0.1621, 0.0146], ["N", 0.8295, 0.4957, 0.0143], ["N", 0.9958, 0.8282, 0.0127], ["N", 0.9995, 0.3265, 0.0144], ["Ga", 0.1672, 0.668, 0.0562], ["Ga", 0.3321, 0.9986, 0.0554], ["Ga", 0.1661, 0.166, 0.0548], ["Ga", 0.3336, 0.4984, 0.055], ["Ga", 0.5009, 0.8335, 0.0556], ["Ga", 0.4994, 0.3334, 0.0548], ["Ga", 0.6657, 0.6642, 0.0547], ["Ga", 0.8328, 0.9963, 0.0561], ["Ga", 0.664, 0.1664, 0.0566], ["Ga", 0.8323, 0.5001, 0.0556], ["Ga", 0.9998, 0.8323, 0.0546], ["Ga", 0.0026, 0.3343, 0.0567], ["N", 0.0, 0.5, 0.069], ["N", 0.1667, 0.8333, 0.069], ["N", 0.0, 0.0, 0.069], ["N", 0.1667, 0.3333, 0.069], ["N", 0.3333, 0.6667, 0.069], ["N", 0.3333, 0.1667, 0.069], ["N", 0.5, 0.5, 0.069], ["N", 0.6667, 0.8333, 0.069], ["N", 0.5, 0.0, 0.069], ["N", 0.6667, 0.3333, 0.069], ["N", 0.8333, 0.6667, 0.069], ["N", 0.8333, 0.1667, 0.069], ["Ga", 0.0, 0.5, 0.1108], ["Ga", 0.1667, 0.8333, 0.1108], ["Ga", 0.0, 0.0, 0.1108], ["Ga", 0.1667, 0.3333, 0.1108], ["Ga", 0.3333, 0.6667, 0.1108], ["Ga", 0.3333, 0.1667, 0.1108], ["Ga", 0.5, 0.5, 0.1108], ["Ga", 0.6667, 0.8333, 0.1108], ["Ga", 0.5, 0.0, 0.1108], ["Ga", 0.6667, 0.3333, 0.1108], ["Ga", 0.8333, 0.6667, 0.1108], ["Ga", 0.8333, 0.1667, 0.1108], ["N", 0.1667, 0.6667, 0.1244], ["N", 0.3333, 1.0, 0.1244], ["N", 0.1667, 0.1667, 0.1244], ["N", 0.3333, 0.5, 0.1244], ["N", 0.5, 0.8333, 0.1244], ["N", 0.5, 0.3333, 0.1244], ["N", 0.6667, 0.6667, 0.1244], ["N", 0.8333, 1.0, 0.1244], ["N", 0.6667, 0.1667, 0.1244], ["N", 0.8333, 0.5, 0.1244], ["N", 0.0, 0.8333, 0.1244], ["N", 1.0, 0.3333, 0.1244], ["Ga", 0.1667, 0.6667, 0.1661], ["Ga", 0.3333, 1.0, 0.1661], ["Ga", 0.1667, 0.1667, 0.1661], ["Ga", 0.3333, 0.5, 0.1661], ["Ga", 0.5, 0.8333, 0.1661], ["Ga", 0.5, 0.3333, 0.1661], ["Ga", 0.6667, 0.6667, 0.1661], ["Ga", 0.8333, 1.0, 0.1661], ["Ga", 0.6667, 0.1667, 0.1661], ["Ga", 0.8333, 0.5, 0.1661], ["Ga", 0.0, 0.8333, 0.1661], ["Ga", 1.0, 0.3333, 0.1661], ["N", 0.0, 0.5, 0.1798], ["N", 0.1667, 0.8333, 0.1798], ["N", 0.0, 0.0, 0.1798], ["N", 0.1667, 0.3333, 0.1798], ["N", 0.3333, 0.6667, 0.1798], ["N", 0.3333, 0.1667, 0.1798], ["N", 0.5, 0.5, 0.1798], ["N", 0.6667, 0.8333, 0.1798], ["N", 0.5, 0.0, 0.1798], ["N", 0.6667, 0.3333, 0.1798], ["N", 0.8333, 0.6667, 0.1798], ["N", 0.8333, 0.1667, 0.1798], ["Ga", 0.0, 0.5, 0.2215], ["Ga", 0.1667, 0.8333, 0.2215], ["Ga", 0.0, 0.0, 0.2215], ["Ga", 0.1667, 0.3333, 0.2215], ["Ga", 0.3333, 0.6667, 0.2215], ["Ga", 0.3333, 0.1667, 0.2215], ["Ga", 0.5, 0.5, 0.2215], ["Ga", 0.6667, 0.8333, 0.2215], ["Ga", 0.5, 0.0, 0.2215], ["Ga", 0.6667, 0.3333, 0.2215], ["Ga", 0.8333, 0.6667, 0.2215], ["Ga", 0.8333, 0.1667, 0.2215], ["N", 0.1667, 0.6667, 0.2352], ["N", 0.3333, 1.0, 0.2352], ["N", 0.1667, 0.1667, 0.2352], ["N", 0.3333, 0.5, 0.2352], ["N", 0.5, 0.8333, 0.2352], ["N", 0.5, 0.3333, 0.2352], ["N", 0.6667, 0.6667, 0.2352], ["N", 0.8333, 1.0, 0.2352], ["N", 0.6667, 0.1667, 0.2352], ["N", 0.8333, 0.5, 0.2352], ["N", 0.0, 0.8333, 0.2352], ["N", 1.0, 0.3333, 0.2352], ["H", 0.3333, 1.0, 0.2569], ["H", 0.1667, 0.1667, 0.2569], ["H", 0.3333, 0.5, 0.2569], ["H", 0.5, 0.8333, 0.2569], ["H", 0.6667, 0.6667, 0.2569], ["H", 0.6667, 0.1667, 0.2569], ["H", 0.8333, 0.5, 0.2569], ["H", 0.0, 0.8333, 0.2569], ["H", 1.0, 0.3333, 0.2569], ["O", 0.6202, 0.6816, 0.8184], ["O", 0.9351, 0.04, 0.7977], ["La", 0.7152, 0.4186, 0.7912], ["La", 0.5001, 0.9227, 0.6703], ["O", 0.4199, 0.7538, 0.8441], ["La", 0.0277, 0.8571, 0.9301], ["O", 0.4217, 0.2716, 0.9038], ["Zr", 0.3519, 0.7099, 0.7315], ["O", 0.657, 0.8427, 0.7746], ["O", 0.4204, 0.6024, 0.7602], ["O", 0.5575, 0.8632, 0.722], ["Zr", 0.9529, 0.4337, 0.7358], ["O", 0.2633, 0.2409, 0.7691], ["O", 0.006, 0.4848, 0.6393], ["O", 0.5007, 0.3388, 0.6952], ["O", 0.6394, 0.9773, 0.9132], ["O", 0.8946, 0.0742, 0.6767], ["O", 0.8296, 0.4844, 0.7097], ["O", 0.5049, 0.9939, 0.9614], ["La", 0.3335, 0.0825, 0.7791], ["O", 0.3952, 0.8246, 0.7781], ["O", 0.8417, 0.3006, 0.9177], ["O", 0.1636, 0.3236, 0.9577], ["O", 0.0555, 0.9332, 0.6932], ["O", 0.7878, 0.7933, 0.9097], ["La", 0.2987, 0.2299, 0.6597], ["O", 0.1435, 0.4618, 0.8833], ["La", 0.2469, 0.7668, 0.8756], ["La", 0.563, 0.1577, 0.9209], ["Zr", 0.6522, 0.6199, 0.9305], ["O", 0.2952, 0.9845, 0.8266], ["O", 0.1323, 0.2185, 0.8412], ["O", 0.7717, 0.5319, 0.8537], ["La", 0.53, 0.0572, 0.8423], ["O", 0.4518, 0.0365, 0.6362], ["O", 0.5784, 0.3849, 0.7542], ["O", 0.8401, 0.7268, 0.6385], ["La", 0.6895, 0.5234, 0.6675], ["La", 0.6388, 0.0444, 0.7659], ["O", 0.0598, 0.6411, 0.8437], ["O", 0.0435, 0.3151, 0.7469], ["O", 0.3306, 0.1457, 0.9612], ["Zr", 0.9069, 0.1014, 0.8385], ["O", 0.0827, 0.8591, 0.8783], ["La", 0.3909, 0.407, 0.7342], ["La", 0.6493, 0.8201, 0.8702], ["O", 0.3805, 0.711, 0.6378], ["O", 0.008, 0.5975, 0.9104], ["La", 0.9121, 0.4053, 0.869], ["Zr", 0.4642, 0.7025, 0.7991], ["La", 0.8961, 0.1016, 0.9253], ["Zr", 0.2984, 0.2646, 0.9368], ["Zr", 0.5832, 0.4116, 0.8743], ["O", 0.8541, 0.029, 0.7352], ["Zr", 0.6123, 0.2709, 0.7206], ["La", 0.8268, 0.2549, 0.6575], ["La", 0.1349, 0.7044, 0.7943], ["O", 0.9887, 0.3484, 0.6956], ["Zr", 0.9312, 0.7286, 0.8502], ["O", 0.1841, 0.3376, 0.6397], ["La", 0.2094, 0.5435, 0.6669], ["O", 0.653, 0.165, 0.6898], ["O", 0.6376, 0.7827, 0.9596], ["O", 0.4753, 0.4711, 0.9562], ["O", 0.1487, 0.873, 0.7631], ["O", 0.479, 0.0932, 0.7403], ["O", 0.7028, 0.3613, 0.6381], ["O", 0.8269, 0.7585, 0.7559], ["O", 0.138, 0.6249, 0.7395], ["O", 0.5779, 0.1766, 0.7992], ["O", 0.2047, 0.2469, 0.7009], ["La", 0.1176, 0.2952, 0.7915], ["O", 0.3378, 0.6748, 0.9644], ["O", 0.6771, 0.3186, 0.9614], ["O", 0.381, 0.7181, 0.9087], ["O", 0.966, 0.9902, 0.9603], ["O", 0.4306, 0.3355, 0.8459], ["O", 0.9165, 0.2832, 0.8285], ["O", 0.9978, 0.4826, 0.9653], ["O", 0.2738, 0.5242, 0.81], ["O", 0.7608, 0.2755, 0.7499], ["O", 0.1363, 0.1274, 0.9122], ["Zr", 0.0093, 0.1873, 0.7113], ["O", 0.3901, 0.0023, 0.8862], ["La", 0.1748, 0.5287, 0.9323], ["Zr", 0.7222, 0.8314, 0.7314], ["O", 0.0674, 0.0218, 0.6351], ["O", 0.7601, 0.7561, 0.6944], ["O", 0.3452, 0.5589, 0.7066], ["O", 0.9351, 0.5146, 0.7749], ["Zr", 0.8497, 0.4697, 0.9386], ["La", 0.2403, 0.1032, 0.8661], ["La", 0.0096, 0.7638, 0.7269], ["O", 0.8186, 0.64, 0.9585], ["O", 0.5376, 0.5695, 0.8896], ["O", 0.6897, 0.9841, 0.8308], ["O", 0.7163, 0.0115, 0.627], ["O", 0.9282, 0.731, 0.8075], ["La", 0.3122, 0.4704, 0.8555], ["O", 0.6436, 0.2597, 0.8721], ["O", 0.1517, 0.8134, 0.9601], ["O", 0.6974, 0.4775, 0.9135], ["Zr", 0.9192, 0.9101, 0.6652], ["Zr", 0.8115, 0.8289, 0.7982], ["Zr", 0.5008, 0.8317, 0.9412], ["O", 0.3002, 0.7722, 0.6938], ["O", 0.8636, 0.8714, 0.8441], ["O", 0.8672, 0.074, 0.8795], ["O", 0.4861, 0.4532, 0.6396]]}, "structure_after_r2scan": {"lattice_angstrom": [[9.567, 5.524, 0.0], [-9.567, 5.524, 0.0], [0.0, 0.0, 46.897]], "sites_fractional": [["Ga", 0.9995, 0.5016, 0.6011], ["Ga", 0.1696, 0.8347, 0.5916], ["Ga", 0.0176, 0.0092, 0.5976], ["Ga", 0.1699, 0.3403, 0.6011], ["Ga", 0.3469, 0.6794, 0.6], ["Ga", 0.3404, 0.1698, 0.59], ["Ga", 0.4986, 0.5023, 0.6018], ["Ga", 0.6736, 0.8579, 0.599], ["Ga", 0.5027, 0.0115, 0.6012], ["Ga", 0.6749, 0.343, 0.5999], ["Ga", 0.8359, 0.6805, 0.6001], ["Ga", 0.8213, 0.1474, 0.5956], ["N", 0.1711, 0.6673, 0.5857], ["N", 0.3338, 0.0007, 0.5822], ["N", 0.177, 0.1793, 0.5836], ["N", 0.336, 0.5066, 0.5858], ["N", 0.5049, 0.8475, 0.5843], ["N", 0.5072, 0.3398, 0.5847], ["N", 0.664, 0.6763, 0.5873], ["N", 0.8492, 0.9997, 0.5823], ["N", 0.6677, 0.1739, 0.5844], ["N", 0.8395, 0.5135, 0.5856], ["N", 0.0046, 0.8372, 0.5837], ["N", 0.9947, 0.3277, 0.5868], ["Ga", 0.1672, 0.6643, 0.5431], ["Ga", 0.3348, 0.9995, 0.5409], ["Ga", 0.1661, 0.1688, 0.5422], ["Ga", 0.3341, 0.5007, 0.5442], ["Ga", 0.5006, 0.8351, 0.5434], ["Ga", 0.5039, 0.3372, 0.5427], ["Ga", 0.6656, 0.6682, 0.5447], ["Ga", 0.8346, 0.9991, 0.5418], ["Ga", 0.6659, 0.1677, 0.5432], ["Ga", 0.8348, 0.5023, 0.5441], ["Ga", 0.9985, 0.833, 0.5422], ["Ga", 0.9994, 0.3324, 0.5443], ["N", 0.0, 0.5, 0.5293], ["N", 0.1667, 0.8333, 0.5293], ["N", 0.0, 0.0, 0.5293], ["N", 0.1667, 0.3333, 0.5293], ["N", 0.3333, 0.6667, 0.5293], ["N", 0.3333, 0.1667, 0.5293], ["N", 0.5, 0.5, 0.5293], ["N", 0.6667, 0.8333, 0.5293], ["N", 0.5, 0.0, 0.5293], ["N", 0.6667, 0.3333, 0.5293], ["N", 0.8333, 0.6667, 0.5293], ["N", 0.8333, 0.1667, 0.5293], ["Ga", 0.0, 0.5, 0.4875], ["Ga", 0.1667, 0.8333, 0.4875], ["Ga", 0.0, 0.0, 0.4875], ["Ga", 0.1667, 0.3333, 0.4875], ["Ga", 0.3333, 0.6667, 0.4875], ["Ga", 0.3333, 0.1667, 0.4875], ["Ga", 0.5, 0.5, 0.4875], ["Ga", 0.6667, 0.8333, 0.4875], ["Ga", 0.5, 0.0, 0.4875], ["Ga", 0.6667, 0.3333, 0.4875], ["Ga", 0.8333, 0.6667, 0.4875], ["Ga", 0.8333, 0.1667, 0.4875], ["N", 0.1667, 0.6667, 0.4739], ["N", 0.3333, 1.0, 0.4739], ["N", 0.1667, 0.1667, 0.4739], ["N", 0.3333, 0.5, 0.4739], ["N", 0.5, 0.8333, 0.4739], ["N", 0.5, 0.3333, 0.4739], ["N", 0.6667, 0.6667, 0.4739], ["N", 0.8333, 1.0, 0.4739], ["N", 0.6667, 0.1667, 0.4739], ["N", 0.8333, 0.5, 0.4739], ["N", 0.0, 0.8333, 0.4739], ["N", 1.0, 0.3333, 0.4739], ["Ga", 0.1667, 0.6667, 0.4321], ["Ga", 0.3333, 1.0, 0.4321], ["Ga", 0.1667, 0.1667, 0.4321], ["Ga", 0.3333, 0.5, 0.4321], ["Ga", 0.5, 0.8333, 0.4321], ["Ga", 0.5, 0.3333, 0.4321], ["Ga", 0.6667, 0.6667, 0.4321], ["Ga", 0.8333, 1.0, 0.4321], ["Ga", 0.6667, 0.1667, 0.4321], ["Ga", 0.8333, 0.5, 0.4321], ["Ga", 0.0, 0.8333, 0.4321], ["Ga", 1.0, 0.3333, 0.4321], ["N", 0.0, 0.5, 0.4185], ["N", 0.1667, 0.8333, 0.4185], ["N", 0.0, 0.0, 0.4185], ["N", 0.1667, 0.3333, 0.4185], ["N", 0.3333, 0.6667, 0.4185], ["N", 0.3333, 0.1667, 0.4185], ["N", 0.5, 0.5, 0.4185], ["N", 0.6667, 0.8333, 0.4185], ["N", 0.5, 0.0, 0.4185], ["N", 0.6667, 0.3333, 0.4185], ["N", 0.8333, 0.6667, 0.4185], ["N", 0.8333, 0.1667, 0.4185], ["Ga", 0.0, 0.5, 0.3768], ["Ga", 0.1667, 0.8333, 0.3768], ["Ga", 0.0, 0.0, 0.3768], ["Ga", 0.1667, 0.3333, 0.3768], ["Ga", 0.3333, 0.6667, 0.3768], ["Ga", 0.3333, 0.1667, 0.3768], ["Ga", 0.5, 0.5, 0.3768], ["Ga", 0.6667, 0.8333, 0.3768], ["Ga", 0.5, 0.0, 0.3768], ["Ga", 0.6667, 0.3333, 0.3768], ["Ga", 0.8333, 0.6667, 0.3768], ["Ga", 0.8333, 0.1667, 0.3768], ["N", 0.1667, 0.6667, 0.3631], ["N", 0.3333, 1.0, 0.3631], ["N", 0.1667, 0.1667, 0.3631], ["N", 0.3333, 0.5, 0.3631], ["N", 0.5, 0.8333, 0.3631], ["N", 0.5, 0.3333, 0.3631], ["N", 0.6667, 0.6667, 0.3631], ["N", 0.8333, 1.0, 0.3631], ["N", 0.6667, 0.1667, 0.3631], ["N", 0.8333, 0.5, 0.3631], ["N", 0.0, 0.8333, 0.3631], ["N", 1.0, 0.3333, 0.3631], ["H", 0.3333, 1.0, 0.3414], ["H", 0.1667, 0.1667, 0.3414], ["H", 0.3333, 0.5, 0.3414], ["H", 0.5, 0.8333, 0.3414], ["H", 0.6667, 0.6667, 0.3414], ["H", 0.6667, 0.1667, 0.3414], ["H", 0.8333, 0.5, 0.3414], ["H", 0.0, 0.8333, 0.3414], ["H", 1.0, 0.3333, 0.3414], ["Ga", 0.9985, 0.4984, 0.0036], ["Ga", 0.1639, 0.8272, 0.9979], ["Ga", 0.9951, 0.9958, 0.9979], ["Ga", 0.1647, 0.3283, 0.9981], ["Ga", 0.33, 0.663, 0.0026], ["Ga", 0.3303, 0.158, 0.0002], ["Ga", 0.4927, 0.4919, 0.9964], ["Ga", 0.66, 0.8212, 0.9989], ["Ga", 0.495, 0.9947, 0.0004], ["Ga", 0.6633, 0.3298, 0.9997], ["Ga", 0.8308, 0.6617, 0.9985], ["Ga", 0.8289, 0.1623, 0.0081], ["N", 0.1647, 0.6649, 0.0153], ["N", 0.3296, 0.9934, 0.0139], ["N", 0.1629, 0.1617, 0.0128], ["N", 0.3301, 0.4933, 0.0132], ["N", 0.5009, 0.831, 0.0143], ["N", 0.4961, 0.3291, 0.0129], ["N", 0.6614, 0.6571, 0.0124], ["N", 0.8258, 0.992, 0.0133], ["N", 0.6619, 0.1628, 0.0145], ["N", 0.829, 0.4967, 0.0143], ["N", 0.9956, 0.8297, 0.0126], ["N", 0.9996, 0.3276, 0.0143], ["Ga", 0.1672, 0.6682, 0.0559], ["Ga", 0.3321, 0.9987, 0.0551], ["Ga", 0.1661, 0.166, 0.0545], ["Ga", 0.3337, 0.4986, 0.0548], ["Ga", 0.5008, 0.8335, 0.0554], ["Ga", 0.4992, 0.3336, 0.0545], ["Ga", 0.6657, 0.6644, 0.0543], ["Ga", 0.8325, 0.9963, 0.0557], ["Ga", 0.6639, 0.1665, 0.0563], ["Ga", 0.832, 0.5004, 0.0554], ["Ga", 0.9996, 0.8325, 0.0542], ["Ga", 0.0026, 0.3343, 0.0563], ["N", 0.0, 0.5, 0.069], ["N", 0.1667, 0.8333, 0.069], ["N", 0.0, 0.0, 0.069], ["N", 0.1667, 0.3333, 0.069], ["N", 0.3333, 0.6667, 0.069], ["N", 0.3333, 0.1667, 0.069], ["N", 0.5, 0.5, 0.069], ["N", 0.6667, 0.8333, 0.069], ["N", 0.5, 0.0, 0.069], ["N", 0.6667, 0.3333, 0.069], ["N", 0.8333, 0.6667, 0.069], ["N", 0.8333, 0.1667, 0.069], ["Ga", 0.0, 0.5, 0.1108], ["Ga", 0.1667, 0.8333, 0.1108], ["Ga", 0.0, 0.0, 0.1108], ["Ga", 0.1667, 0.3333, 0.1108], ["Ga", 0.3333, 0.6667, 0.1108], ["Ga", 0.3333, 0.1667, 0.1108], ["Ga", 0.5, 0.5, 0.1108], ["Ga", 0.6667, 0.8333, 0.1108], ["Ga", 0.5, 0.0, 0.1108], ["Ga", 0.6667, 0.3333, 0.1108], ["Ga", 0.8333, 0.6667, 0.1108], ["Ga", 0.8333, 0.1667, 0.1108], ["N", 0.1667, 0.6667, 0.1244], ["N", 0.3333, 1.0, 0.1244], ["N", 0.1667, 0.1667, 0.1244], ["N", 0.3333, 0.5, 0.1244], ["N", 0.5, 0.8333, 0.1244], ["N", 0.5, 0.3333, 0.1244], ["N", 0.6667, 0.6667, 0.1244], ["N", 0.8333, 1.0, 0.1244], ["N", 0.6667, 0.1667, 0.1244], ["N", 0.8333, 0.5, 0.1244], ["N", 0.0, 0.8333, 0.1244], ["N", 1.0, 0.3333, 0.1244], ["Ga", 0.1667, 0.6667, 0.1661], ["Ga", 0.3333, 1.0, 0.1661], ["Ga", 0.1667, 0.1667, 0.1661], ["Ga", 0.3333, 0.5, 0.1661], ["Ga", 0.5, 0.8333, 0.1661], ["Ga", 0.5, 0.3333, 0.1661], ["Ga", 0.6667, 0.6667, 0.1661], ["Ga", 0.8333, 1.0, 0.1661], ["Ga", 0.6667, 0.1667, 0.1661], ["Ga", 0.8333, 0.5, 0.1661], ["Ga", 0.0, 0.8333, 0.1661], ["Ga", 1.0, 0.3333, 0.1661], ["N", 0.0, 0.5, 0.1798], ["N", 0.1667, 0.8333, 0.1798], ["N", 0.0, 0.0, 0.1798], ["N", 0.1667, 0.3333, 0.1798], ["N", 0.3333, 0.6667, 0.1798], ["N", 0.3333, 0.1667, 0.1798], ["N", 0.5, 0.5, 0.1798], ["N", 0.6667, 0.8333, 0.1798], ["N", 0.5, 0.0, 0.1798], ["N", 0.6667, 0.3333, 0.1798], ["N", 0.8333, 0.6667, 0.1798], ["N", 0.8333, 0.1667, 0.1798], ["Ga", 0.0, 0.5, 0.2215], ["Ga", 0.1667, 0.8333, 0.2215], ["Ga", 0.0, 0.0, 0.2215], ["Ga", 0.1667, 0.3333, 0.2215], ["Ga", 0.3333, 0.6667, 0.2215], ["Ga", 0.3333, 0.1667, 0.2215], ["Ga", 0.5, 0.5, 0.2215], ["Ga", 0.6667, 0.8333, 0.2215], ["Ga", 0.5, 0.0, 0.2215], ["Ga", 0.6667, 0.3333, 0.2215], ["Ga", 0.8333, 0.6667, 0.2215], ["Ga", 0.8333, 0.1667, 0.2215], ["N", 0.1667, 0.6667, 0.2352], ["N", 0.3333, 1.0, 0.2352], ["N", 0.1667, 0.1667, 0.2352], ["N", 0.3333, 0.5, 0.2352], ["N", 0.5, 0.8333, 0.2352], ["N", 0.5, 0.3333, 0.2352], ["N", 0.6667, 0.6667, 0.2352], ["N", 0.8333, 1.0, 0.2352], ["N", 0.6667, 0.1667, 0.2352], ["N", 0.8333, 0.5, 0.2352], ["N", 0.0, 0.8333, 0.2352], ["N", 1.0, 0.3333, 0.2352], ["H", 0.3333, 1.0, 0.2569], ["H", 0.1667, 0.1667, 0.2569], ["H", 0.3333, 0.5, 0.2569], ["H", 0.5, 0.8333, 0.2569], ["H", 0.6667, 0.6667, 0.2569], ["H", 0.6667, 0.1667, 0.2569], ["H", 0.8333, 0.5, 0.2569], ["H", 0.0, 0.8333, 0.2569], ["H", 1.0, 0.3333, 0.2569], ["O", 0.6194, 0.6864, 0.819], ["O", 0.9302, 0.0428, 0.7951], ["La", 0.7248, 0.4224, 0.7922], ["La", 0.4972, 0.9291, 0.6714], ["O", 0.427, 0.7663, 0.845], ["La", 0.0274, 0.8614, 0.9295], ["O", 0.4213, 0.2772, 0.904], ["Zr", 0.3562, 0.7144, 0.7325], ["O", 0.6517, 0.8305, 0.7723], ["O", 0.3978, 0.5926, 0.7626], ["O", 0.5591, 0.8628, 0.7209], ["Zr", 0.9578, 0.4388, 0.7359], ["O", 0.2699, 0.2484, 0.77], ["O", 0.0141, 0.4921, 0.6393], ["O", 0.5068, 0.3419, 0.6955], ["O", 0.635, 0.9757, 0.9129], ["O", 0.9076, 0.0806, 0.676], ["O", 0.8305, 0.4821, 0.709], ["O", 0.5043, 0.9933, 0.9614], ["La", 0.3414, 0.0892, 0.7793], ["O", 0.4006, 0.831, 0.7779], ["O", 0.8394, 0.2998, 0.9181], ["O", 0.1669, 0.3281, 0.9581], ["O", 0.0706, 0.9399, 0.6919], ["O", 0.789, 0.8002, 0.91], ["La", 0.3049, 0.2351, 0.6612], ["O", 0.1344, 0.4432, 0.8849], ["La", 0.2459, 0.7747, 0.8753], ["La", 0.5585, 0.1577, 0.9208], ["Zr", 0.652, 0.6237, 0.9302], ["O", 0.2957, 0.9799, 0.8269], ["O", 0.1259, 0.2168, 0.8398], ["O", 0.7689, 0.5339, 0.8527], ["La", 0.5326, 0.0568, 0.8421], ["O", 0.4453, 0.0405, 0.6358], ["O", 0.5841, 0.3882, 0.7547], ["O", 0.8424, 0.7309, 0.6379], ["La", 0.6942, 0.5276, 0.6685], ["La", 0.65, 0.048, 0.7681], ["O", 0.0572, 0.6427, 0.8438], ["O", 0.0477, 0.3201, 0.747], ["O", 0.3307, 0.1489, 0.9609], ["Zr", 0.9051, 0.1052, 0.8356], ["O", 0.0792, 0.8622, 0.878], ["La", 0.397, 0.4128, 0.7352], ["La", 0.6516, 0.8226, 0.8687], ["O", 0.3821, 0.7152, 0.6378], ["O", 0.0064, 0.5966, 0.9102], ["La", 0.9105, 0.4032, 0.8688], ["Zr", 0.4647, 0.7091, 0.8002], ["La", 0.8901, 0.1001, 0.9225], ["Zr", 0.2959, 0.2662, 0.9364], ["Zr", 0.5838, 0.4144, 0.8741], ["O", 0.8538, 0.036, 0.7343], ["Zr", 0.618, 0.2736, 0.7216], ["La", 0.8332, 0.2615, 0.6585], ["La", 0.1408, 0.7119, 0.795], ["O", 0.996, 0.3546, 0.6956], ["Zr", 0.9294, 0.7305, 0.8494], ["O", 0.1884, 0.3411, 0.6397], ["La", 0.215, 0.5489, 0.6682], ["O", 0.6557, 0.1677, 0.6896], ["O", 0.6344, 0.7831, 0.9593], ["O", 0.4777, 0.474, 0.9563], ["O", 0.1551, 0.8802, 0.7636], ["O", 0.4869, 0.0959, 0.7407], ["O", 0.7075, 0.3647, 0.638], ["O", 0.8365, 0.7705, 0.7547], ["O", 0.1404, 0.6304, 0.7382], ["O", 0.5805, 0.18, 0.8002], ["O", 0.2108, 0.2521, 0.7022], ["La", 0.1308, 0.312, 0.7918], ["O", 0.3369, 0.6752, 0.9644], ["O", 0.6762, 0.3198, 0.9615], ["O", 0.3721, 0.7152, 0.9085], ["O", 0.9641, 0.9948, 0.96], ["O", 0.4263, 0.3418, 0.847], ["O", 0.91, 0.2853, 0.8269], ["O", 0.9948, 0.4859, 0.9655], ["O", 0.2718, 0.5377, 0.813], ["O", 0.7676, 0.2791, 0.7503], ["O", 0.1343, 0.1283, 0.9117], ["Zr", 0.0145, 0.1932, 0.7118], ["O", 0.3868, 0.0068, 0.8867], ["La", 0.1692, 0.5282, 0.9322], ["Zr", 0.7281, 0.8379, 0.7301], ["O", 0.0778, 0.0238, 0.6344], ["O", 0.7733, 0.7626, 0.6937], ["O", 0.357, 0.5682, 0.7068], ["O", 0.9435, 0.52, 0.7749], ["Zr", 0.8471, 0.4705, 0.9383], ["La", 0.2391, 0.1069, 0.8657], ["La", 0.0191, 0.7731, 0.727], ["O", 0.8184, 0.6419, 0.9584], ["O", 0.5402, 0.576, 0.89], ["O", 0.6854, 0.9808, 0.8245], ["O", 0.7135, 0.014, 0.627], ["O", 0.9236, 0.7298, 0.8069], ["La", 0.3146, 0.479, 0.8575], ["O", 0.6418, 0.2625, 0.8719], ["O", 0.1529, 0.8187, 0.9599], ["O", 0.6983, 0.4818, 0.9132], ["Zr", 0.9297, 0.915, 0.6651], ["Zr", 0.8108, 0.8322, 0.7971], ["Zr", 0.4966, 0.8306, 0.9405], ["O", 0.3015, 0.7762, 0.6942], ["O", 0.8668, 0.8786, 0.8428], ["O", 0.8494, 0.0776, 0.8763], ["O", 0.492, 0.4566, 0.6395]]}, "definitions": "The barrier for holes is the channel's valence edge less the insulator's, and that for electrons is the insulator's conduction edge less the channel's. By our own rule, the glass's valence edge passes over one filled level for every 20 anions, which in oxides usually puts it 0.2 to 0.7 eV under the highest, and with nitrogen can put it further. Its conduction edge passes over up to as many empty levels that are spread over fewer than ten atoms.", "run_times": ["r²SCAN and HSE06 on the channel's crystal (4 atoms): 11 s on 16 vCPUs (Intel Xeon).", "melt, quench and vibrations of the glass with PET-MAD, 6 runs (100 atoms): 2,197 to 2,716 s each on 4 vCPUs (AMD EPYC).", "r²SCAN relaxation of the glass in the DFT code, 6 runs (100 atoms): 167 to 1,066 s each on 16 vCPUs (AMD EPYC, Intel Xeon).", "levels of the glass in the DFT code, once with HSE06 and twice with dielectric-dependent PBE0, 6 runs (100 atoms): 274 to 711 s each on 16 vCPUs (AMD EPYC, Intel Xeon).", "melt and quench of the insulator on the channel with PET-MAD, 10 runs (277 atoms): 741 to 1,752 s each on 16 vCPUs (AMD EPYC, Intel Xeon).", "r²SCAN relaxation of the stack in the DFT code, 10 runs (367 atoms): 676 to 1,892 s each on 16 vCPUs (Intel Xeon)."]}